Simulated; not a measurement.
{"formula": "NiAl2Br8", "space_group": "C2/c", "property": "altermagnetism and spin splitting", "method": {"name": "r²SCAN+U+rVV10 (U = 2.4 eV on Ni)", "program": "dft", "known_error": "Its classing of a given order agreed with a second analysis for all 137 antiferromagnets in our tests, so it is as sure as the calculated order and structure."}, "notes": ["These values belong to the calculated collinear order, which may well not be the real one, and another order would have others.", "The remaining notes are on the crystal's structure and ground state.", "In our tests on five chlorides and bromides, the gap in r²SCAN with a U was up to 1.5 eV too narrow.", "r²SCAN+U+rVV10 can choose the wrong magnetic order, or give one to a crystal that really has none."], "caution": "The crystal's structure or ground state is in some doubt; see the notes after the results.", "structure": {"cell": {"a": 17.952, "b": 7.837, "c": 12.22, "beta": 131.64}, "sites": [["Ni", "4e", 0, -0.0019, 0.25], ["Al", "8f", 0.0861, 0.2506, 0.5323], ["Br", "8f", 0.0745, 0.2285, 0.1969], ["Br", "8f", 0.0861, 0.2472, 0.7234], ["Br", "8f", 0.1557, 0.0048, 0.5226], ["Br", "8f", 0.1659, 0.4901, 0.5567]], "relaxed_in": "r²SCAN+U+rVV10 (U = 2.4 eV on Ni)", "starting_structure": "a calculated one from the Alexandria database"}, "values": {"is_altermagnet": false, "largest_spin_moment_within_a_sphere_μB": 1.64}, "ground_state": {"method": "r²SCAN+U+rVV10", "program": "dft", "energy_above_hull_meV_per_atom": 10, "magnetic_order": "antiferromagnetic", "kind_of_order_is_decided_in_this_method": false}, "notes_on_the_results": {"notes": ["In the calculated order, spins are opposed in all of the Ni–Ni pairs at 6.11 Å and in all at 7.75 Å. The real crystal's pattern can be another.", "It isn't an altermagnet, since an inversion takes one spin's atoms to the other's, which makes the two spins' bands the same at every k-point. None of the orders that were searched is one.", "The remaining notes are on the crystal's structure and ground state.", "The crystal's relaxation moved far from the starting structure.", "The magnetic order is undecided, since the lowest states are too close to rank with confidence."]}}